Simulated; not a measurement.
{"formula": "Sc4PdCu2Ag", "space_group": "R-3m", "property": "electric field gradients and quadrupole couplings", "method": {"name": "r²SCAN", "program": "our DFT code", "known_error": "In our tests on 74 crystals, 83 quadrupole couplings of various elements lay typically 10% from the measured ones, and within 25% four times in five, though small ones can be far off."}, "notes": ["The gradients are for atoms at rest. Vzz is the tensor's principal value of largest size. A coupling is the size of eQVzz/h, for the isotope's tabulated quadrupole moment Q (Stone, IAEA, INDC(NDS)-0833, 2021). A site's number counts its element's sites in the structure's order.", "The gradient at Pd is what is left of large parts that cancel. In our repeats of gradients over 0.3 × 10²¹ V/m² that passed our other checks, our DFT code's and VASP's sizes differed by over a quarter at 3 of 36 sites of Pd and 12 of 55 of Pt."], "caution": "Some of these results are doubtful; see the notes after them.", "values": {"sites": {"Sc1": {"Vzz_1e21_V_per_m2": -0.34, "asymmetry": 0.0, "isotope": "45Sc", "quadrupole_coupling_size_MHz": 1.83, "highest_NQR_line_MHz": 0.392}, "Sc2": {"Vzz_1e21_V_per_m2": 0.29, "asymmetry": 0.0, "isotope": "45Sc", "quadrupole_coupling_size_MHz": 1.56, "highest_NQR_line_MHz": 0.335}, "Pd": {"Vzz_1e21_V_per_m2": 1.17, "asymmetry": 0.0, "isotope": "105Pd", "quadrupole_coupling_size_MHz": 18.6, "highest_NQR_line_MHz": 5.58}, "Cu": {"Vzz_1e21_V_per_m2": -0.01}, "Ag": {"Vzz_1e21_V_per_m2": -1.38, "asymmetry": 0.0}}}, "structure": {"cell": {"a": 4.666, "c": 22.867}, "sites": [["Sc", "6c", 0, 0, 0.1222], ["Sc", "6c", 0, 0, 0.3725], ["Pd", "3a", 0, 0, 0], ["Cu", "6c", 0, 0, 0.2475], ["Ag", "3b", 0, 0, 0.5]], "relaxed_in": "r²SCAN", "starting_structure": "a calculated one from the Alexandria database"}, "ground_state": {"method": "r²SCAN", "program": "our DFT code", "energy_above_hull_meV_per_atom": 14, "magnetic_order": "none"}, "notes_on_the_results": {"notes": ["At Cu, a coarser mesh of k-points changes the gradient by 71%.", "By Löwdin's projections, Cu's d orbitals hold 9.70 electrons, and dxy + dx²−y² − (dxz + dyz)/2 − dz² is 0.00, with z along the axis of Vzz. These counts move charge from anions to cations, so they compare only between sites with like neighbours, and to about 0.03 electron. A positive imbalance makes Vzz more positive, but uneven p orbitals, which aren't counted, often outweigh it.", "At Sc1, Sc2, Pd and Ag, a coarser mesh of k-points may change the gradient by up to a quarter, or by 0.04 × 10²¹ V/m² where it is small.", "At Cu the asymmetry comes out as 0.00, with Vzz along c (towards a neighbouring Sc), and 63Cu's coupling and highest NQR line as 0.049 and 0.025 MHz. Only Vzz is given as a value, and it shows only that the gradient is near zero, since in a metal so small a one may be mostly the k-mesh's noise."]}, "run_times": {"this_property": ["Our DFT code, r²SCAN single point with electric field gradients (8 atoms, 2,916 k-points): 16 s on 16 vCPUs (AMD EPYC).", "Our DFT code, r²SCAN single point with electric field gradients (8 atoms, 1,372 k-points): 30 s on 4 vCPUs (AMD EPYC).", "Our DFT code, r²SCAN single point (8 atoms, 784 k-points): 28 s on 4 vCPUs (AMD EPYC).", "Together these used 8.1 vCPU-minutes."]}}